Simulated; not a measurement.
{"material": "C2/m CoGe(001) on R-3m PtTe(0001)", "family": "joints between two conductors", "design": {"substrate": "PtTe", "film": "CoGe", "fit": 1}, "method": "One abrupt interface between two stoichiometric slabs in vacuum, at 0 K, with the film strained to the substrate. Indices are on the axes of each space group's standard setting. Each crystal was relaxed beforehand in r²SCAN+rVV10 in VASP. The learned potential PET-MAD ranked its faces and endings, and with D3 chose the arrangement, and but for magnetic metals and some other magnets set the film's thinning and inner displacements and each slab's far face, which DFT holds as they are. r²SCAN+rVV10 in our DFT code (PAW, 480 eV, dipole correction) relaxed up to 6 Å on each side of the interface, and the same atoms of each slab alone, for up to three pairs of endings. The values are those of the pair with the highest work of separation less the cost of its two cuts, which is the potential's less what the bare slabs gain in DFT.", "check_against_measurements": {"summary": "The works were compared with published values for 30 pairs. The 6 pairs of solid elements, whose values rest on estimated surface energies, were 0.27 J/m² off (root mean square), but the 24 of a metal on a carbide, nitride or boride, mostly measured as liquid drops and then raised by 28% (the median by which the solid metals' calculated surface energies exceed their liquids' measured surface tensions), were 1.3 J/m² too high on average, and their differences hardly beat predicting none (1.15 against 1.26 J/m²). The work functions of 41 faces, nearly all of elements, were 0.31 eV off, and 0.11 eV too low on average. Works between other compounds, and the distance, are unchecked. About a fifth of the library was added after this comparison: most of its magnets, ordered alloys and semimetals, every crystal of over 24 atoms, and those with Pr, Nd or a noble gas.", "properties": {"work of separation": {"bar": "missed, with an error in a change of 1.18 J/m², against a bar of 0.45 and 1.44 for predicting no change", "least_change_taken_as_resolved": "1.45 J/m²"}, "contact potential": {"bar": "missed, with an error in a change of 0.41 eV, against a bar of 0.30 and 0.82 for predicting no change", "least_change_taken_as_resolved": "0.45 eV"}}}, "warnings": ["Nothing tests how far the two crystals would react in time, or whether this interface could be grown. Other faces, endings or oxygen contents can give very different values."], "substrate": {"formula": "PtTe", "space_group": "R-3m", "lattice_lengths_A": [3.96, 3.96, 20.328], "face": "(0001)", "cells_in_the_ending": 1, "outer_planes_before_relaxing": "Te, Pt at 1.2 Å, Pt at 2.7 Å", "on_the_relaxed_bare_face": "each element's outermost atom lies at a depth of 0.0 Å for Te and 1.2 Å for Pt", "bare_work_function_eV": 4.79}, "film": {"formula": "CoGe", "space_group": "C2/m", "lattice_lengths_A": [11.555, 3.704, 4.861], "face": "(001)", "cells_in_the_ending": 1, "outer_planes_before_relaxing": "Co, Ge at 0.9 Å, CoGe at 1.5 Å, Co at 2.4 Å", "on_the_relaxed_bare_face": "each element's outermost atom lies at a depth of 0.0 Å for Co and 0.7 Å for Ge", "note": "The lattice lengths are the unstrained crystal's, and the bare levels the strained film's.", "bare_work_function_eV": 3.91}, "fit": "4 cells of CoGe(001) on 6 of PtTe(0001), with [130] along [1-210], in 81.5 Å² and 144 atoms; the film is strained by −0.7% and −4.1% in the plane and +2.0% along its normal", "values": {"work_of_separation_J_per_m2": 1.86, "shortest_distance_across_A": 2.43, "contact_potential_eV": -0.88}, "standard_errors": {}, "definitions": {"work_of_separation_J_per_m2": "The energy to part the interface into two relaxed slabs, with the film still strained.", "shortest_distance_across_A": "The shortest distance between an atom of the substrate and one of the film.", "contact_potential_eV": "The film's work function less the substrate's, on the bare faces that join."}, "search": ["the learned potential PET-MAD, with D3's dispersion, relaxed 48 placings of 3 pairs of endings, and has a work of separation of 1.85 J/m² for this one", "PtTe ends, before relaxing and in one cell of its face, in Te, Pt at 1.2 Å, Pt at 2.7 Å", "CoGe ends, before relaxing and in one cell of its face, in Co, Ge at 0.9 Å, CoGe at 1.5 Å, Co at 2.4 Å"], "other_endings": ["in the same DFT with CoGe ending in CoGe, Ge at 0.7 Å, Co at 1.6 Å, Ge at 2.4 Å, which ranks 0.60 J/m² behind: contact potential −0.40 eV and work of separation 1.40 J/m², with a bare work function of 4.39 eV for CoGe and Co–Te nearest across (its joined cell's furthest atom, of Te, moved 0.36 Å)", "in the same DFT with CoGe ending in Ge, CoGe at 0.6 Å, Co at 1.5 Å, CoGe at 2.5 Å, which ranks 1.00 J/m² behind: contact potential −0.29 eV and work of separation 0.85 J/m², with a bare work function of 4.50 eV for CoGe and Co–Te nearest across (its joined cell's furthest atom, of Co, moved 0.46 Å)"], "bonding": "shortest distance across 2.43 Å (Co–Te, the film's atom first); contacts within 1.17 times their covalent radii and 0.7 Å of both atoms' shortest: Co–Te 13.5 per nm² at 2.43–2.95 Å, Co–Pt 3.7 per nm² at 2.75–2.91 Å, Ge–Te 2.5 per nm² at 2.94–2.96 Å", "structure": {"cell_A": [[-7.92, 0.0, 0.0], [1.98, -10.288, 0.0], [0.0, 0.0, 40.32]], "symbols": "Te Pt Pt Te Te Pt Pt Te Te Pt Pt Te Te Pt Pt Te Te Pt Pt Te Te Pt Pt Te Te Pt Pt Te Te Pt Pt Te Te Pt Pt Te Te Pt Pt Te Te Pt Pt Te Te Pt Pt Te Ge Ge Co Co Co Ge Ge Co Ge Ge Co Co Co Ge Ge Co Ge Ge Co Co Co Ge Ge Co Ge Ge Co Co Co Ge Ge Co Ge Ge Co Co Co Ge Ge Co Ge Ge Co Co Co Ge Ge Co Ge Ge Co Co Co Ge Ge Co Ge Ge Co Co Co Ge Ge Co Ge Ge Co Co Co Ge Ge Co Ge Ge Co Co Co Ge Ge Co Ge Ge Co Co Co Ge Ge Co Ge Ge Co Co Co Ge Ge Co", "substrate_atoms": 48, "positions_from_the_learned_potential_A": [[-1.99, -3.43, 7.18], [-3.97, -4.58, 8.41], [-1.98, -5.72, 9.9], [-3.96, -6.86, 11.15], [-3.97, -4.57, 13.91], [-2.01, -5.7, 15.18], [-2.1, -3.41, 16.68], [-4.12, -4.75, 18.05], [-3.97, -0.0, 7.18], [-5.95, -1.15, 8.41], [-3.96, -2.29, 9.9], [-5.94, -3.43, 11.15], [-5.97, -1.19, 13.91], [-3.96, -2.28, 15.13], [-1.97, -10.27, 16.56], [-5.79, -1.17, 17.97], [-5.95, -3.43, 7.18], [-0.01, -4.58, 8.41], [-5.94, -5.72, 9.9], [-0.0, -6.86, 11.15], [-0.03, -4.58, 13.89], [-5.96, -5.71, 15.14], [-5.91, -3.42, 16.59], [-0.01, -4.44, 17.83], [-0.01, -0.0, 7.18], [-1.99, -1.15, 8.41], [-0.0, -2.29, 9.9], [-1.98, -3.43, 11.15], [-1.98, -1.11, 13.89], [-0.03, -2.31, 15.15], [-5.82, -10.28, 16.56], [-1.86, -1.05, 17.79], [-0.01, -6.86, 7.18], [-1.99, -8.0, 8.41], [-0.0, -9.15, 9.9], [-1.98, -10.29, 11.15], [-1.93, -7.97, 13.89], [0.05, -9.11, 15.15], [-0.01, -6.81, 16.64], [-1.99, -8.01, 17.88], [-3.97, -6.86, 7.18], [-5.95, -8.0, 8.41], [-3.96, -9.15, 9.9], [1.98, -10.29, 11.15], [-5.9, -7.99, 13.88], [-3.91, -9.16, 15.08], [-4.01, -6.91, 16.57], [-5.98, -8.08, 17.94], [-1.65, -10.2, 33.14], [-0.63, -6.9, 32.64], [-6.31, -7.24, 32.39], [-0.24, -8.96, 31.8], [0.96, -5.44, 30.75], [-2.18, -8.32, 30.67], [1.12, -7.73, 30.09], [-0.52, -9.22, 29.27], [0.79, -5.58, 28.33], [-1.36, -7.57, 27.88], [0.94, -7.87, 27.66], [-0.83, -9.5, 26.81], [0.37, -6.0, 25.95], [-2.77, -8.87, 25.73], [0.53, -8.28, 25.24], [-1.15, -9.78, 24.33], [0.23, -6.17, 23.54], [-1.87, -8.11, 22.92], [0.44, -8.52, 22.78], [-1.51, -10.1, 21.82], [-0.18, -6.62, 21.25], [-5.85, -6.95, 20.95], [0.07, -8.86, 20.4], [-1.52, -10.14, 19.28], [-4.13, -7.62, 33.14], [-3.11, -4.32, 32.64], [-0.87, -4.67, 32.39], [-2.72, -6.39, 31.8], [-1.52, -2.87, 30.75], [-4.66, -5.75, 30.67], [-1.35, -5.16, 30.09], [-2.99, -6.64, 29.27], [-1.68, -3.0, 28.33], [-3.84, -5.0, 27.88], [-1.54, -5.3, 27.66], [-3.31, -6.93, 26.81], [-2.1, -3.42, 25.95], [-5.25, -6.29, 25.73], [-1.95, -5.71, 25.24], [-3.6, -7.21, 24.34], [-2.35, -3.55, 23.55], [-4.37, -5.47, 22.93], [-2.08, -5.84, 22.87], [-3.82, -7.45, 21.88], [-2.82, -4.01, 21.26], [-0.39, -4.39, 20.78], [-2.34, -6.21, 20.49], [-4.09, -7.21, 19.33], [-6.6, -5.05, 33.14], [-5.58, -1.75, 32.64], [-3.34, -2.1, 32.39], [-5.19, -3.82, 31.8], [-3.99, -0.3, 30.75], [-7.13, -3.18, 30.67], [-3.83, -2.59, 30.09], [-5.47, -4.07, 29.27], [-4.16, -0.43, 28.33], [-6.31, -2.42, 27.88], [-4.01, -2.73, 27.66], [-5.78, -4.36, 26.81], [-4.58, -0.85, 25.95], [0.2, -3.72, 25.73], [-4.42, -3.13, 25.24], [-6.04, -4.64, 24.37], [-4.83, -0.91, 23.46], [-7.01, -3.03, 23.02], [-4.7, -3.15, 22.79], [-6.38, -4.92, 21.96], [-5.4, -1.18, 20.55], [-3.06, -1.78, 20.66], [-5.18, -3.5, 20.51], [-6.29, -5.25, 19.48], [-1.16, -2.48, 33.14], [-6.08, -9.47, 32.64], [-3.84, -9.82, 32.39], [-7.67, -1.25, 31.8], [-4.49, -8.01, 30.75], [-1.69, -0.61, 30.67], [-6.3, -0.02, 30.09], [-0.02, -1.5, 29.27], [-4.65, -8.15, 28.33], [1.11, -10.14, 27.88], [-6.49, -0.15, 27.66], [-0.34, -1.79, 26.81], [-5.07, -8.57, 25.95], [-2.28, -1.15, 25.73], [-6.9, -0.56, 25.24], [-0.66, -2.06, 24.37], [-5.17, -8.75, 23.42], [-1.55, -0.49, 22.94], [-7.1, -0.76, 22.75], [-1.05, -2.44, 21.91], [-5.5, -9.22, 21.0], [-3.25, -9.15, 20.46], [0.18, -1.17, 20.41], [-1.3, -2.76, 19.45]], "relaxed_positions_A": [[-1.99, -3.43, 7.18], [-3.97, -4.58, 8.41], [-1.98, -5.72, 9.9], [-3.96, -6.86, 11.15], [-3.94, -4.58, 13.93], [-1.98, -5.7, 15.19], [-2.11, -3.42, 16.73], [-4.09, -4.75, 18.1], [-3.97, -0.0, 7.18], [-5.95, -1.15, 8.41], [-3.96, -2.29, 9.9], [-5.94, -3.43, 11.15], [-5.97, -1.17, 13.94], [-3.94, -2.28, 15.13], [-1.96, -10.26, 16.58], [-5.79, -1.16, 17.95], [-5.95, -3.43, 7.18], [-0.01, -4.58, 8.41], [-5.94, -5.72, 9.9], [-0.0, -6.86, 11.15], [0.0, -4.61, 13.89], [-5.93, -5.71, 15.15], [-5.88, -3.41, 16.61], [-0.0, -4.39, 17.83], [-0.01, -0.0, 7.18], [-1.99, -1.15, 8.41], [-0.0, -2.29, 9.9], [-1.98, -3.43, 11.15], [-1.96, -1.11, 13.91], [-0.03, -2.32, 15.17], [-5.81, -10.27, 16.58], [-1.85, -1.04, 17.81], [-0.01, -6.86, 7.18], [-1.99, -8.0, 8.41], [-0.0, -9.15, 9.9], [-1.98, -10.29, 11.15], [-1.91, -7.97, 13.88], [0.06, -9.1, 15.14], [0.02, -6.8, 16.7], [-1.95, -8.01, 17.9], [-3.97, -6.86, 7.18], [-5.95, -8.0, 8.41], [-3.96, -9.15, 9.9], [1.98, -10.29, 11.15], [-5.88, -7.98, 13.87], [-3.91, -9.12, 15.07], [-3.97, -6.9, 16.61], [-5.94, -8.06, 17.93], [-1.68, -10.22, 33.17], [-0.66, -6.92, 32.67], [-6.34, -7.27, 32.42], [-0.27, -8.98, 31.83], [0.93, -5.46, 30.78], [-2.21, -8.34, 30.7], [1.09, -7.75, 30.12], [-0.55, -9.24, 29.3], [0.76, -5.6, 28.36], [-1.39, -7.59, 27.92], [0.91, -7.89, 27.69], [-0.86, -9.53, 26.84], [0.34, -6.02, 25.98], [-2.8, -8.89, 25.76], [0.5, -8.3, 25.27], [-1.18, -9.81, 24.36], [0.2, -6.18, 23.56], [-1.89, -8.13, 22.97], [0.42, -8.55, 22.82], [-1.57, -10.13, 21.83], [-0.15, -6.62, 21.28], [-5.82, -6.92, 20.96], [0.03, -8.87, 20.46], [-1.53, -10.15, 19.3], [-4.16, -7.65, 33.17], [-3.14, -4.35, 32.67], [-0.9, -4.69, 32.42], [-2.75, -6.41, 31.83], [-1.55, -2.89, 30.78], [-4.69, -5.77, 30.7], [-1.38, -5.18, 30.12], [-3.02, -6.67, 29.3], [-1.71, -3.02, 28.36], [-3.87, -5.02, 27.92], [-1.57, -5.32, 27.69], [-3.34, -6.95, 26.84], [-2.13, -3.45, 25.98], [-5.28, -6.31, 25.76], [-1.98, -5.73, 25.27], [-3.63, -7.24, 24.36], [-2.36, -3.57, 23.58], [-4.41, -5.51, 22.96], [-2.11, -5.86, 22.91], [-3.82, -7.49, 21.91], [-2.85, -4.04, 21.32], [-0.43, -4.42, 20.74], [-2.32, -6.23, 20.55], [-4.06, -7.21, 19.35], [-6.64, -5.07, 33.17], [-5.61, -1.77, 32.67], [-3.37, -2.12, 32.42], [-5.22, -3.84, 31.83], [-4.02, -0.32, 30.78], [-7.16, -3.2, 30.7], [-3.86, -2.61, 30.12], [-5.5, -4.09, 29.3], [-4.19, -0.45, 28.36], [-6.34, -2.45, 27.92], [-4.04, -2.75, 27.69], [-5.81, -4.38, 26.84], [-4.61, -0.87, 25.98], [0.17, -3.74, 25.76], [-4.45, -3.16, 25.27], [-6.08, -4.65, 24.38], [-4.88, -0.94, 23.51], [-7.01, -3.01, 23.03], [-4.69, -3.18, 22.81], [-6.4, -4.9, 21.95], [-5.44, -1.18, 20.46], [-3.11, -1.81, 20.69], [-5.22, -3.48, 20.52], [-6.26, -5.27, 19.43], [-1.19, -2.5, 33.17], [-6.11, -9.49, 32.67], [-3.87, -9.84, 32.42], [-7.7, -1.27, 31.83], [-4.52, -8.04, 30.78], [-1.72, -0.63, 30.7], [-6.33, -0.04, 30.12], [-0.05, -1.52, 29.3], [-4.68, -8.17, 28.36], [1.08, -10.16, 27.92], [-6.52, -0.17, 27.69], [-0.37, -1.81, 26.84], [-5.1, -8.59, 25.98], [-2.31, -1.17, 25.76], [-6.93, -0.58, 25.27], [-0.68, -2.08, 24.38], [-5.21, -8.77, 23.45], [-1.6, -0.52, 22.94], [-7.16, -0.75, 22.77], [-1.07, -2.47, 21.91], [-5.54, -9.2, 21.0], [-3.28, -9.16, 20.46], [0.14, -1.16, 20.41], [-1.34, -2.75, 19.46]], "largest_force_eV_per_A": 0.037}, "run_times": ["structure search with the learned potential PET-MAD and D3 (144 atoms): 348 s on 16 vCPUs (AMD EPYC).", "r²SCAN+rVV10 relaxation of a slab in our DFT code, 7 runs (48 to 144 atoms): 87 to 635 s each on 16 vCPUs (AMD EPYC, Intel Xeon).", "r²SCAN+rVV10 single point of a slab in our DFT code, 7 runs (48 to 144 atoms): 81 to 611 s each on 16 vCPUs (AMD EPYC, Intel Xeon)."]}